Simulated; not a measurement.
{"formula": "Y2ScNiCu2Al3", "space_group": "Amm2", "property": "optical response and colour of a metal", "method": {"name": "r²SCAN", "program": "dft", "known_error": "In our tests on 21 metals, its reflectance near 633 nm missed the measured one by 4 percentage points in the median, but by 19 to 28 in copper, TiN and AuAl₂, and in an earlier test by 38 in VN."}, "notes": ["The spectrum is that of independent particles, without local fields or spin–orbit coupling. The free electrons' damping isn't calculated, but taken as 0.1 eV. The transitions between bands are smeared by 0.1 eV, and their lifetimes, which would smooth peaks and dips, are left out.", "A reflectance is a flat surface's at normal incidence, and the colour is that of its mirror reflection in daylight. They and ε are means over polarisations. The film is free-standing and has that mean ε, and the sunlight is AM1.5G. The sphere is far smaller than the wavelength, and a value for a range is a mean over photon energy.", "r²SCAN puts the filled d bands of Cu too high, so any transitions from them begin too low, in a true metal by some tenths of an eV.", "The lowest plasmon is taken as the first energy at which ε₁ rises through zero with an ε₂ under 2, or under 5 if that zero is sharp. The strongest peak of energy loss can lie far higher. Over 8 eV ε₁ often grazes zero, so the plasmon can be many eV wide, and another zero could have counted. Its energy hasn't been tested against measurement."], "values": {"unscreened_plasma_energy_of_free_electrons_eV": 3.91, "least_unscreened_plasma_energy_over_polarisations_eV": 3.14, "polarisation_of_plasmon_and_onset": "along a", "lowest_plasmon_eV": 14.59, "interband_onset_eV": null, "reflectance_percent": {"450 nm": 51, "550 nm": 53, "633 nm": 54, "650 nm": 53}, "permittivity_at_633_nm": {"ε1": -0.31, "ε2": 20}, "interband_ε2": {"0.5 eV": 50, "0.75 eV": 34, "1 eV": 28, "1.25 eV": 21, "1.5 eV": 20, "2 eV": 19, "3 eV": 12, "5 eV": 7.2}, "plasmonic_quality_−ε1/ε2_at_633_nm": 0.02, "colour_CIELAB": {"L*": 78, "a*": 0, "b*": 2, "C*": 2}, "sunlight_absorbed_by_an_opaque_piece_percent": 42, "daylight_through_a_10_nm_film_percent": 26, "width_of_hyperbolic_range_eV": 0.0, "absorption_of_a_small_sphere_in_water_um2_per_um3": {"400 to 700 nm": 17, "700 to 1350 nm": 6.5}, "mean_interband_ε2_from_800_to_2500_nm": 29}, "structure": {"cell": {"a": 3.808, "b": 12.179, "c": 6.968}, "sites": [["Y", "4d", 0, 0.2066, 0], ["Sc", "2a", 0, 0, 0.3848], ["Ni", "2a", 0, 0, 0.7842], ["Cu", "4e", 0.5, 0.158, 0.2961], ["Al", "2b", 0.5, 0, 0.031], ["Al", "4e", 0.5, 0.1139, 0.6703]], "relaxed_in": "r²SCAN", "starting_structure": "a calculated one from the Open Quantum Materials Database"}, "ground_state": {"method": "r²SCAN", "program": "dft", "energy_above_hull_meV_per_atom": 16, "magnetic_order": "none"}, "notes_on_the_results": {"notes": ["The free electrons' plasma energy is 3.91 eV (5.1 along a, 3.1 along b and 3.2 along c). The plasmon is given for light polarised along a, where the crystal conducts best. That polarisation's ε₁ first rises through zero at 1.46 eV, but with an ε₂ of 16 that is too damped to count as a plasmon. The lowest zero that is sharp, or has little loss, is the plasmon at 14.59 eV.", "For light polarised along a, the ε₂ of the transitions between bands is already over 1 at 0.3 eV, the lowest energy that is looked at, so no onset is given. A clear window, in which it stays under 1 just above the plasmon, is looked for only where the plasmon lies under 5 eV.", "At 633 nm, by axis, ε is −1.6 + 18i along a, 0.06 + 17i along b and 0.65 + 24i along c. Depending on the polarisation, it reflects 54% along a, 51% along b and 56% along c, a contrast of 5 points.", "The absorption of a small sphere of it in water has no strong, clear peak between 0.5 and 5 eV, but rises to 73 μm² per μm³ by 5 eV. The sphere's plasmon needs ε₁ near −3.5 and a small ε₂.", "From 1.47 eV to 2.39 eV, ε₁ is negative for one polarisation and positive for another, and that is the widest of several such stretches. But to count as hyperbolic it has to be larger in size than ε₂ in both, and no such range is 0.05 eV wide. Within that stretch it comes nearest at 2.28 eV, where ε is −3.3 + 14i along a, 1.5 + 17i along b and −3.0 + 17i along c."]}, "run_times": {"this_property": ["r²SCAN single point with independent-particle optics (9 atoms, 360 k-points, 180-point k-mesh for the optics, 119 bands, k·p interpolation between the k-points): 86 s on 4 vCPUs (AMD EPYC)."]}}